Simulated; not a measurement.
{"formula": "K2NaHoCl6", "space_group": "P2_1/c", "property": "effective masses", "method": {"name": "r²SCAN+rVV10 without spin–orbit coupling or phonons, as the bare bands' conductivity masses, averaged over each edge's carriers at 300 K", "program": "Our DFT code and BoltzTraP2 26.3.1"}, "notes": ["A carrier's mass is the harmonic mean over directions.", "The distance to the next band is the least at one k-point, among the states within 0.1 eV of the edge.", "Real 4f levels, which are left out, can lie within the gap, and then take the place of a band edge.", "Coordinates of k are in the reciprocal axes of the conventional cell.", "The remaining notes are on the crystal's structure and ground state.", "Ho is calculated as trivalent, with its 4f electrons held in the core, so their moment and levels are left out. Its PAW file is pslibrary's, regenerated with an added f projector that was set by agreement with VASP.", "The gap in r²SCAN+rVV10 is usually too narrow, but the 4f levels that are left out, above all Pr's and Tb's, can really lie inside a wide gap, and make the real one narrower still."], "caution": "Some of these results are doubtful; see the notes after them.", "structure": {"cell": {"a": 7.079, "b": 7.51, "c": 12.379, "beta": 124.17}, "sites": [["K", "4e", 0.2231, 0.0758, 0.7491], ["Na", "2a", 0, 0, 0], ["Ho", "2d", 0.5, 0, 0.5], ["Cl", "4e", 0.1491, 0.1892, 0.4505], ["Cl", "4e", 0.2649, 0.7059, 0.4488], ["Cl", "4e", 0.3561, 0.0258, 0.255]], "relaxed_in": "r²SCAN+rVV10", "starting_structure": "a calculated one from the Alexandria database"}, "values": {"electron_mass_mₑ": 11, "electron_masses_by_direction_mₑ": {"along b": 6.5, "at 15° from c": 13, "at 15° from the normal to the bc plane": 20}, "electron_density_of_states_mass_mₑ": 11, "effective_density_of_conduction_states_at_300_K_per_cm3": 8.9e+20, "conduction_bottom_at": "zone-boundary point k = (0.5, 0, 0)", "distance_to_the_next_conduction_band_eV": 0.0, "hole_mass_mₑ": 17, "hole_masses_by_direction_mₑ": {"at 16° from c": 10, "along b": 24, "at 16° from the normal to the bc plane": 28}, "hole_density_of_states_mass_mₑ": 19, "effective_density_of_valence_states_at_300_K_per_cm3": 2.2e+21, "valence_top_at": "zone-boundary point k = (0.5, 0, 0)", "distance_to_the_next_valence_band_eV": 0.0}, "ground_state": {"method": "r²SCAN+rVV10", "program": "our DFT code", "energy_above_hull_meV_per_atom": 9, "magnetic_order_without_4f_moments": "none"}, "notes_on_the_results": {"notes": ["A check of the slopes at some points suggests that the interpolation makes the holes about 12% too heavy.", "The remaining notes are on the crystal's structure and ground state.", "Learned potentials relaxed some other structures of this formula and put them higher, and DFT didn't calculate them, so one may still be lower."], "on_the_method": {"known_error": "We have no test on bands as narrow as its electrons' and holes', whose masses depend strongly on the functional, and whose real carriers often hop as small polarons."}}, "run_times": {"this_property": ["Our DFT code, r²SCAN+rVV10 single point with band energies, 6 runs (20 atoms, 24 k-points): from 9 s (bands at 33 k-points) to 59 s (bands at 320 k-points) on 16 vCPUs (Intel Xeon), summing to 3.3 min.", "Our DFT code, r²SCAN+rVV10 single point with band energies (20 atoms, 24 k-points, bands at 1 k-point): 31 s on 4 vCPUs (Intel Xeon).", "BoltzTraP2, band interpolation and Boltzmann transport (20 atoms, 21 bands, 411 irreducible k-points): 18 s on 4 vCPUs (Intel Xeon).", "Together these used 56 vCPU-minutes."]}}